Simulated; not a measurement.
{"formula": "Sr6AuN", "space_group": "C2/m", "property": "plasma frequency and Fermi velocity", "method": {"name": "r²SCAN+rVV10", "program": "The DFT code and BoltzTraP2 26.3.1", "known_error": "In our tests on 28 metals, its plasma frequencies missed the measured ones by 13% in the median and were mostly too high, most of all in the magnets Fe and FeSn, at 1.7 and 2.6 times the measured."}, "notes": ["BoltzTraP2 interpolated the bands from 1630 irreducible k-points. The sums over the Fermi surface are at 300 K, without spin–orbit coupling. The plasma frequency is Drude's, unscreened. All electrons are taken to have one mean free path λ, which isn't calculated. Correlations that make electrons heavier are left out.", "These are the figures of the magnetic order that is given, and can change much with that order."], "caution": "The crystal's structure or ground state is in some doubt; see the notes after the results.", "structure": {"cell": {"a": 7.333, "b": 12.471, "c": 7.11, "beta": 106.8}, "sites": [["Sr", "4i", 0.2569, 0, 0.7091], ["Sr", "8j", 0.2016, 0.3504, 0.7348], ["Au", "2a", 0, 0, 0], ["N", "2d", 0, 0.5, 0.5]], "relaxed_in": "r²SCAN+rVV10", "starting_structure": "a calculated one from the Alexandria database"}, "values": {"plasma_frequency_eV": 2.16, "rms_fermi_velocity_1e5_m_per_s": 3.31, "resistivity_times_mean_free_path_1e-16_ohm_m2": 37.0, "lowest_plasma_frequency_eV": 1.82, "highest_plasma_frequency_eV": 2.56, "resistivity_times_mean_free_path_along_best_axis_1e-16_ohm_m2": 27.2, "resistivity_times_mean_free_path_along_worst_axis_1e-16_ohm_m2": 48.4, "spin_polarisation_of_current_percent": 2}, "ground_state": {"method": "r²SCAN+rVV10", "program": "dft", "energy_above_hull_meV_per_atom": 60, "magnetic_order": "ferromagnetic", "kind_of_order_is_decided_in_this_method": false}, "notes_on_the_results": {"notes": ["The plasma frequency is 2.56 eV along c, 2.02 normal to the bc plane and 1.82 along b, with a root mean square of 2.16.", "The resistivity times λ is 27.2 × 10⁻¹⁶ Ω m² at 3° from c, 42.3 at 3° from the normal to the bc plane and 48.4 along b, with a harmonic mean of 37.0.", "The mean plasma frequency is 1.54 eV for the majority spin and 1.51 eV for the minority spin, which add in squares. In these sums the two spins have 0.35 and 0.29 states per eV and atom, with root-mean-square velocities of 3.19 and 3.44 × 10⁵ m/s. With one relaxation time, the current's spin polarisation is 2%, in favour of the majority spin.", "The remaining notes are on the crystal's structure and ground state.", "The magnetic order is undecided, since no order with opposed spins was tried. DFT often gives a metal weak moments that the real one lacks, so this one's may not be real."]}, "run_times": {"this_property": ["r²SCAN+rVV10 single point with band energies, 8 runs (8 atoms, 288 k-points, spin-polarised): from 46 s (bands at 320 k-points) to 1.8 min (bands at 595 k-points) on 16 vCPUs (AMD EPYC), summing to 8.0 min.", "BoltzTraP2, band interpolation and Boltzmann transport, 4 runs (8 atoms, 11 bands): from 2 s (88 irreducible k-points) to 14 s (1,630 irreducible k-points) on 4 vCPUs (AMD EPYC), summing to 23 s.", "Together these used 2.2 vCPU-hours."]}}